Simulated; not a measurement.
{"formula": "La2Mo2O9", "space_group": "P1", "property": "surface energy and band edges", "of": {"face": "(0 1 -1)", "terminations": ["O (out of 3 O), with La at 0.22 Å, O (out of MoO) at 0.33 Å, O at 0.81 Å, O at 1.30 Å, MoO at 1.52 Å, O at 1.91 Å, O at 2.00 Å, Mo (out of MoO) at 2.14 Å and O at 2.44 Å beneath it as cut", "O (out of MoO), with Mo (out of MoO) at 1.75 Å, 2 O (out of 3 O) at 2.24 Å and O at 2.59 Å beneath it as cut"]}, "method": {"name": "r²SCAN on a slab", "program": "dft"}, "notes": ["The cut isn't flat, but goes round some atoms.", "The cut breaks 15.7 La–O (2.43 to 3.00 Å) bonds per nm², for the two new faces together.", "The slab's two sides differ, so its energy and stress are their means, and any pair of numbers is in the order of the terminations.", "The slab is bare and stoichiometric. A learned potential (PET-OMat) chose its cut.", "The remaining notes are on the crystal's structure and ground state.", "In a wide-gap oxide of Ti, V, Nb, Ta, Mo or W, the gap in r²SCAN is typically 0 to 15% below the measured edge of absorption, by our tests."], "caution": "Some of these results are doubtful; see the notes after them.", "structure": {"cell": {"a": 7.049, "b": 7.21, "c": 7.323, "alpha": 93.56, "beta": 90.48, "gamma": 88.6}, "sites": [["La", "1a", 0, 0, 0], ["La", "1a", 0.2243, 0.4189, 0.3032], ["La", "1a", 0.5139, 0.2349, 0.8321], ["La", "1a", 0.744, 0.7601, 0.5812], ["Mo", "1a", 0.0463, 0.4173, 0.7728], ["Mo", "1a", 0.1914, 0.9126, 0.4744], ["Mo", "1a", 0.5294, 0.7876, 0.0215], ["Mo", "1a", 0.7017, 0.2966, 0.3609], ["O", "1a", 0.0478, 0.0057, 0.6553], ["O", "1a", 0.1965, 0.3296, 0.9676], ["O", "1a", 0.212, 0.0704, 0.3015], ["O", "1a", 0.2578, 0.3506, 0.6272], ["O", "1a", 0.3657, 0.681, 0.1657], ["O", "1a", 0.3533, 0.9614, 0.9479], ["O", "1a", 0.4094, 0.8444, 0.5642], ["O", "1a", 0.5364, 0.256, 0.1753], ["O", "1a", 0.5798, 0.5974, 0.8576], ["O", "1a", 0.5673, 0.4993, 0.4459], ["O", "1a", 0.6667, 0.1195, 0.5116], ["O", "1a", 0.7178, 0.8383, 0.1839], ["O", "1a", 0.7033, 0.9432, 0.8522], ["O", "1a", 0.8563, 0.2843, 0.8597], ["O", "1a", 0.9132, 0.2711, 0.2247], ["O", "1a", 0.9069, 0.4335, 0.5476], ["O", "1a", 1.02, 0.6583, 0.8346], ["O", "1a", 1.0519, 0.7246, 0.3853]], "relaxed_in": "r²SCAN", "starting_structure": "a calculated one from the Materials Project", "slab": {"atoms": 78, "thickness_A": 15.9, "surface_cell": {"a": 7.05, "b": 9.95, "gamma": 90.7}}}, "values": {"mean_surface_energy_J_per_m2": null, "ionisation_energy_eV": null, "electron_affinity_eV": null}, "ground_state": {"method": "r²SCAN", "program": "dft", "energy_above_hull_meV_per_atom": 18, "magnetic_order": "none"}, "notes_on_the_results": {"notes": ["As cut, the slab has an electric field inside, from a polar cut or from charge that passes between its sides, and it wasn't relaxed. Another termination of this face needn't have one. Such a field tilts a slab's levels, and makes its energy depend on its thickness. So its figures are unreliable, and none is given as a value.", "The remaining notes are on the crystal's structure and ground state.", "The crystal's relaxation moved far from the starting structure.", "Another structure of this formula, one built by analogy in space group P-1, lies 18 meV per atom below the crystal."], "on_the_method": {"known_error": "None applies, since it gives no value."}}, "run_times": {"this_property": ["The learned potential PET-OMat, first guess at the structure, which DFT may not use (26 atoms): 12 s on 4 vCPUs (AMD EPYC).", "The learned potential PET-OMat, screening and relaxations of candidate slabs, 6 runs (at most 128 atoms): from 3.0 min (1 face) to 12 min (14 faces) on 16 vCPUs, summing to 36 min.", "r²SCAN single point, 19 runs: from 8 s (26 atoms, 45 k-points) to 15 min (156 atoms, 32 k-points, cell with vacuum) on 16 vCPUs, summing to 56 min.", "r²SCAN single point (26 atoms, 30 k-points): 29 s on 4 vCPUs (AMD EPYC).", "r²SCAN single point with band energies, 2 runs (26 atoms, bands at 1 k-point): 18 s (16 k-points) and 29 s (3×3×3 k-mesh) on 4 vCPUs (AMD EPYC).", "HSE06 single point with band energies (26 atoms, 16 k-points, bands at 1 k-point): 63 s on 16 vCPUs (AMD EPYC).", "Together these used 25 vCPU-hours.", "These runs were for 8 cuts of its faces together."]}}